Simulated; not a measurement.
{"formula": "AgPtSbS3", "space_group": "P2_12_12_1", "property": "orbital make-up of the electronic states", "method": {"name": "r²SCAN, with Löwdin's projections of the states", "program": "our DFT code", "known_error": "In our tests on 61 crystals, our DFT code and VASP agreed within 0.05 eV on a centre and 1 point on a share nine times in ten, but another choice of orbitals often changes a share by 10 to 60% of itself, and typically moves a centre by 0.1 eV, or by 0.3 for an early metal's d and 0.7 for a metal's p."}, "notes": ["Our DFT code projects the states on free atoms' orbitals, made orthogonal by Löwdin's method, and our own script averages over energy, so counts and shares are approximate.", "A shell's centre is the mean energy of the middle 80% of its filled states, over all its element's atoms, and its marks are the means around their 10% and 90% points. Its count includes its share of the bonds, so a formally empty shell has one too.", "Energies are from the valence-band top, and states are counted down to −12 eV, or −17 for Sb 5s, Sb 5p and S 3p. A shell may have gaps between its marks, so its centre is a mean and needn't be a level. Weight in a distant band can pull a mark far out, and the centre too.", "The shares of the highest filled and the lowest empty state are means over any states that are degenerate with them. Those within 0.3 eV can differ, since a flatter band nearby can outweigh that state.", "The rest of the states lies in shells that aren't named, such as most elements' outer s, or in no orbital, as between the atoms. Most metals' empty p shells aren't projected on, so their neighbours' counts and shares take in part of that weight.", "These states are calculated without spin–orbit coupling, which would split Pt 5d and Sb 5p.", "The remaining notes are on the crystal's structure and ground state.", "r²SCAN puts Cu's and Ag's filled d levels too high, so such a compound's gap is typically 0.6 to 1.1 eV too narrow, and can close."], "structure": {"cell": {"a": 4.981, "b": 7.974, "c": 13.406}, "sites": [["Ag", "4a", 0.0443, 0.1394, 0.4407], ["Pt", "4a", 0.0153, 0.6112, 0.7458], ["Sb", "4a", 0.0199, 0.1511, 0.1297], ["S", "4a", 0.1854, 0.126, 0.9127], ["S", "4a", 0.2239, 0.356, 0.7121], ["S", "4a", 0.2159, 0.5941, 0.9019]], "relaxed_in": "r²SCAN", "starting_structure": "a calculated one from the Open Quantum Materials Database"}, "values": {"filled_shells": {"Ag 4d": {"electrons_per_atom": 9.8, "centre_eV": -3.52, "lower_mark_eV": -5.0, "upper_mark_eV": -1.7}, "Pt 5d": {"electrons_per_atom": 8.7, "centre_eV": -3.0, "lower_mark_eV": -5.8, "upper_mark_eV": -1.1}, "Sb 5s": {"electrons_per_atom": 1.8, "centre_eV": -8.68, "lower_mark_eV": -13.6, "upper_mark_eV": -2.5}, "Sb 5p": {"electrons_per_atom": 2.4, "centre_eV": null, "lower_mark_eV": null, "upper_mark_eV": -1.2}, "S 3p": {"electrons_per_atom": 4.6, "centre_eV": -3.73, "lower_mark_eV": -6.5, "upper_mark_eV": -0.9}}, "shares_within_0.3_eV_of_the_valence_band_top_percent": {"S 3p": 55, "Pt 5d": 21, "Ag 4d": 15, "Sb 5p": 3, "Sb 5s": 2, "the rest": 5}, "shares_within_0.3_eV_of_the_conduction_band_bottom_percent": {"Sb 5p": 33, "S 3p": 28, "Pt 5d": 19, "Ag 4d": 2, "the rest": 19}, "shares_of_the_highest_filled_state_percent": {"S 3p": 58, "Pt 5d": 20, "Ag 4d": 16, "Sb 5p": 2, "the rest": 3}, "shares_of_the_lowest_empty_state_percent": {"Sb 5p": 33, "S 3p": 21, "Pt 5d": 20, "Ag 4d": 2, "the rest": 24}}, "ground_state": {"method": "r²SCAN", "program": "our DFT code", "energy_above_hull_meV_per_atom": 11, "magnetic_order": "none"}, "notes_on_the_results": {"notes": ["Part of Sb 5p lies far down, among the s bands, which pull its lower mark down to −11.4 eV, and can pull its centre too, which comes out at −4.33 eV, so neither is given as a value."]}, "run_times": {"this_property": ["Our DFT code, r²SCAN single point with density of states (24 atoms, 60 k-points, 385-point k-mesh for the density of states): 93 s on 16 vCPUs (AMD EPYC)."]}}